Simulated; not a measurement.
{"formula": "NaPu(CO3)2", "space_group": "Pmc2_1", "property": "magnetic ground state among collinear orders", "method": {"name": "r²SCAN+U (U = 1 eV on Pu)", "program": "dft", "known_error": "Our tests don't give its error for the magnetic order of a compound of Np or Pu, and it can choose the wrong order, or give one to a crystal that really has none."}, "notes": ["The moments are spins alone, and a site's is that within a sphere whose radius is about 0.4 of its atom's shortest bond.", "The values with spin–orbit coupling rest on a further run, with no atom moved and the spins started along c. All the others leave it out. A small change in an actinide's spin doesn't show that the coupling matters little.", "The moments on plutonium are the spins alone, without the orbital moment, which opposes the spin and is usually as large or larger. The real moments on plutonium, and their order, may be quite different, or they may vanish. With five 5f electrons plutonium's real moment is about 1 μB at most, and with six it is zero, so a larger spin here doesn't mean a larger real moment.", "With spin–orbit coupling a gap in r²SCAN+U is usually too narrow, so it needn't be nearer the real one than the gap without."], "caution": "Some of these results are doubtful; see the notes after them.", "structure": {"cell": {"a": 5.117, "b": 6.396, "c": 7.091}, "sites": [["Na", "2a", 0, 0.026, 0], ["Pu", "2b", 0.5, 0.3618, 0.3038], ["C", "2a", 0, 0.4684, 0.9675], ["C", "2b", 0.5, 0.0835, 0.7157], ["O", "2a", 0, 0.3541, 0.3827], ["O", "2b", 0.5, 0.2657, 0.6381], ["O", "4c", 0.2204, 0.3804, 0.0035], ["O", "4c", 0.2868, 0.0129, 0.2529]], "relaxed_in": "r²SCAN+U (U = 1 eV on Pu)", "starting_structure": "a guess, made by putting other elements into another crystal's structure, and relaxing or resizing it with learned potentials"}, "values": {"magnetic_order": "antiferromagnetic", "kind_of_order_is_decided_in_this_method": true, "net_moment_μB_per_formula_unit": 0.0, "site_moments_μB": {"Pu": [4.54, -4.54]}, "with_spin_orbit": {"sizes_of_spin_moments_μB": {"Pu": 4.37}}, "without_it_on_the_same_k_points": {"sizes_of_spin_moments_μB": {"Pu": 4.54}}, "list_of_orders": [{"order": "the ground state's order (spins opposed in all of the Pu–Pu pairs at 3.97 Å, none at 5.11 Å, none at 5.83 Å and all at 6.39 Å)", "energy_meV_per_magnetic_atom": -1.5}, {"order": "spins opposed in all of the Pu–Pu pairs at 3.97 Å, all at 5.11 Å, none at 5.83 Å and half at 6.39 Å", "energy_meV_per_magnetic_atom": -1.2}, {"order": "spins opposed in all of the Pu–Pu pairs at 3.97 Å, all at 5.11 Å, all at 5.83 Å and none at 6.39 Å", "energy_meV_per_magnetic_atom": -1.0}, {"order": "spins opposed in all of the Pu–Pu pairs at 3.97 Å, none at 5.11 Å, all at 5.83 Å and half at 6.39 Å", "energy_meV_per_magnetic_atom": -0.8}, {"order": "parallel spins", "energy_meV_per_magnetic_atom": 0}]}, "ground_state": {"method": "r²SCAN+U", "program": "dft", "energy_above_hull_meV_per_atom": 0}, "notes_on_the_results": {"notes": ["By their coarse meshes of k-points, the list's energies can be several meV off.", "Spins are opposed in all of the Pu–Pu pairs at 3.96 Å and in none at 5.12 Å. The spins form (010) layers 1.8 to 4.6 Å apart, two up and two down. The pairs that O bridges at over 140° are Pu–O–Pu at 5.12 Å (155°), all parallel.", "This is the lowest state found from 12 collinear starts. The list's distances and energies, per Pu, are from rougher runs with fewer k-points, on the structure relaxed from parallel spins. With the two compared states relaxed and with the full k-points, this state lies 1.1 meV per Pu below parallel spins. The list leaves out further states, from −0.6 up.", "An order of the f orbitals strains the crystal by up to 0.4% and shifts atoms by up to 0.05 Å, which is averaged out in the structure that is given. Before that averaging, Pu has 10 O at 2.45 to 2.66 Å.", "The electrons with a U may settle in several states, and this is the lowest that a search found in this cell. The orbitals with a U have less symmetry than the starting structure, and the atoms were free to follow. A run that starts from free atoms' orbitals, with high parallel spins, ends instead in another insulating state. That lies 4 meV per atom above the lowest state that a search of the orbitals finds, with both on a starting guess that a learned potential had relaxed and DFT hadn't.", "The ground state's band edges weren't searched for again with spin–orbit coupling, so its gap with that may be too wide."]}}